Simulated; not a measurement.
{"formula": "CuBSeS", "space_group": "Cc", "property": "lattice thermal conductivity", "of": {"temperature_K": 600}, "method": {"name": "the phonons' Boltzmann equation with three-phonon, four-phonon and isotope scattering, and wave-like tunnelling between branches, on forces from r²SCAN", "program": "The DFT code, phono3py 4.13 and FourPhonon 1.3, with our own scripts for the force constants", "known_error": "In our test of r²SCAN near 300 K on 44 crystals that are bonded in three dimensions, it lay typically 13% above single crystals' measured values and 50% above polycrystals', and one in ten was off by a factor of 2."}, "notes": ["Se and S are ordered here on sites with like surroundings, over which a real sample may mix them at random. The conductivity is the ordered model's. Scattering by disorder is left out, so the disordered alloy's may be several times lower, above all where it mixes unlike masses.", "The conductivity is a mean over directions, for the perfect lattice as it is at 0 K, whether or not that survives to this temperature.", "The force constants were fitted to the forces in 178 randomly displaced supercells, with Born charges found by perturbation theory with r²SCAN.", "The strongest bonds set the cubic forces' share, which says little of a loosely held atom.", "The carriers' medians are weighted by the heat that each mode carries, and that of the free path needn't be the product of the other two. These medians follow whichever modes still carry the heat, so more scattering can raise them.", "Branches are counted from the lowest at each wavevector.", "The phonons' mesh has 1,782 wavevectors, and a listed mode's share of the heat is that of all its equivalent wavevectors together. The modes nearest Γ also stand for the longer waves that the mesh misses, so their shares, and those of the lowest frequencies, depend on the mesh.", "Tunnelling between branches is in the conductivity, and is left out of the shares of the heat and of the medians.", "The grains' walls are taken to scatter every phonon. The values by axis within one grain have the bulk crystal's tunnelling.", "Wavevectors q are in the reciprocal axes of the conventional cell.", "The remaining notes are on the crystal's structure and ground state.", "r²SCAN puts Cu's and Ag's filled d levels too high, so such a compound's gap is typically 0.6 to 1.1 eV too narrow, and can close."], "structure": {"cell": {"a": 7.272, "b": 7.272, "c": 5.846, "beta": 127.08}, "sites": [["Cu", "4a", 0, 0.137, 0], ["B", "4a", 0.0228, 0.385, 0.5011], ["Se", "4a", 0.165, 0.1479, 0.7502], ["S", "4a", 0.1161, 0.4019, 0.2516]], "relaxed_in": "r²SCAN", "starting_structure": "a calculated one from the Open Quantum Materials Database"}, "values": {"conductivity_W_per_m_K": 3.7, "conductivity_by_axis_W_per_m_K": {"a": 3.7, "b": 3.3, "c": 4.1}, "isotopically_pure_conductivity_W_per_m_K": 3.8, "conductivity_in_100_nm_grains_W_per_m_K": 2.3, "conductivity_by_axis_within_one_100_nm_grain_W_per_m_K": {"a": 2.3, "b": 2.1, "c": 2.5}, "frequency_below_which_heat_is_carried_in_100_nm_grains_cm-1": {"50%": 61, "90%": 214}, "percent_of_heat_by_the_lowest_three_branches_in_100_nm_grains": 81, "lattice_thermal_diffusivity_mm2_per_s": 1.5, "isochoric_heat_capacity_MJ_per_m3_K": 2.54, "heat_carriers": {"median_free_path_nm": 57, "median_speed_km_per_s": 3.2, "median_lifetime_ps": 16, "percent_of_heat_capacity_that_carries_half_the_heat": 0.33}, "frequency_below_which_heat_is_carried_cm-1": {"50%": 47, "90%": 110}, "percent_of_heat_by_frequency_cm-1": {"0 to 50": 55, "50 to 100": 34, "100 to 150": 3, "150 to 200": 2, "200 to 250": 1, "250 to 300": 2, "over 300": 3}, "percent_of_heat_by_branch": {"1": 35, "2": 30, "3": 24, "4": 1, "5": 1, "6": 0, "7 to 24": 9}, "modes_that_carry_the_most_heat": [{"branch": 3, "at": "q = (0, 0, 1/11)", "equivalent_wavevectors": 2, "frequency_cm-1": 37, "speed_km_per_s": 5.4, "lifetime_ps": 67, "percent_of_heat": 4.1}, {"branch": 3, "at": "q = (1/9, 0, 0)", "equivalent_wavevectors": 2, "frequency_cm-1": 40, "speed_km_per_s": 6.1, "lifetime_ps": 33, "percent_of_heat": 2.6}, {"branch": 3, "at": "q = (1/9, 0, −1/11)", "equivalent_wavevectors": 2, "frequency_cm-1": 38, "speed_km_per_s": 6.4, "lifetime_ps": 30, "percent_of_heat": 2.4}, {"branch": 3, "at": "q = (1/9, 1/9, −1/11)", "equivalent_wavevectors": 4, "frequency_cm-1": 46, "speed_km_per_s": 5.8, "lifetime_ps": 20, "percent_of_heat": 2.1}, {"branch": 1, "at": "q = (1/9, 1/9, 0)", "equivalent_wavevectors": 4, "frequency_cm-1": 25, "speed_km_per_s": 3.5, "lifetime_ps": 48, "percent_of_heat": 2.0}, {"branch": 3, "at": "q = (1/9, 1/9, 0)", "equivalent_wavevectors": 4, "frequency_cm-1": 49, "speed_km_per_s": 5.7, "lifetime_ps": 18, "percent_of_heat": 2.0}, {"branch": 1, "at": "q = (1/9, 0, −1/11)", "equivalent_wavevectors": 2, "frequency_cm-1": 19, "speed_km_per_s": 3.2, "lifetime_ps": 94, "percent_of_heat": 1.9}, {"branch": 2, "at": "q = (1/9, 0, −1/11)", "equivalent_wavevectors": 2, "frequency_cm-1": 19, "speed_km_per_s": 3.5, "lifetime_ps": 80, "percent_of_heat": 1.9}], "heat_capacity_weighted_anharmonic_linewidth_percent_of_frequency": 3.6, "cubic_forces_at_classical_thermal_displacements_percent_of_harmonic": 22, "four_phonon_percent_of_heat_carrying_phonons_scattering": 10, "tunnelling_percent_of_conductivity": 6}, "ground_state": {"method": "r²SCAN", "program": "dft", "energy_above_hull_meV_per_atom": 35, "magnetic_order": "none"}, "notes_on_the_results": {"notes": ["The conductivity would be 11% higher without four-phonon scattering, and unchanged in the relaxation-time approximation.", "Our own correction for the longest sound waves, which phono3py's mesh samples poorly, gives 15% of the conductivity.", "Tunnelling isn't calculated again for the mean values without four-phonon scattering, with one isotope of each element and in grains, but is held at 0.21 W/(m K).", "By the fitted force constants, the lowest optical mode at Γ is 90 cm⁻¹, moving the atoms mostly along a, with 67% of its kinetic energy on Cu and 25% on Se; and the lowest mode of the waves that double the cell, at q = (1/2, 1/2, 1/2), is 72 cm⁻¹, with 47% of its kinetic energy on Cu and 45% on Se.", "A separate calculation of its harmonic spectrum, by frozen waves, found no imaginary mode at its own wavevectors."]}, "run_times": {"this_property": ["Drawing of randomly displaced supercells: 2 s on 4 vCPUs (Intel Xeon).", "r²SCAN single point, 64 runs (40 atoms): from 9 s (12 k-points) to 35 s (16 k-points) on 16 vCPUs (AMD EPYC), summing to 14 min.", "r²SCAN single point, 118 runs: from 12 s (24 atoms, 16 k-points) to 31 s (32 atoms, 18 k-points) on 4 vCPUs (AMD EPYC), summing to 41 min.", "r²SCAN DFPT permittivity and Born charges with their ground state (8 atoms, 120 k-points, further k-points of its own for the field's response): 25 s on 16 vCPUs (AMD EPYC).", "phono3py and FourPhonon, phonon Boltzmann transport with three-phonon scattering and randomly sampled four-phonon processes, after a fit of force constants to given forces (8 atoms, 1,782 three-phonon q-points): 5.8 min on 16 vCPUs (AMD EPYC).", "Together these used 8.2 vCPU-hours."]}}